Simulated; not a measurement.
{"formula": "BaLa2GeN4", "space_group": "Cmcm", "property": "electric field gradients and quadrupole couplings", "method": {"name": "r²SCAN", "program": "dft", "known_error": "In our tests on 74 crystals, 83 quadrupole couplings of various elements lay typically 10% from the measured ones, and within 25% four times in five, though small ones can be far off."}, "notes": ["The gradients are for atoms at rest. Vzz is the tensor's principal value of largest size. A coupling is the size of eQVzz/h, for the isotope's tabulated quadrupole moment Q (Stone, IAEA, INDC(NDS)-0833, 2021). A site's number counts its element's sites in the structure's order."], "structure": {"cell": {"a": 3.611, "b": 12.745, "c": 12.383}, "sites": [["Ba", "4c", 0, 0.0901, 0.25], ["La", "8f", 0, 0.3695, 0.0412], ["Ge", "4c", 0, 0.8145, 0.25], ["N", "4a", 0, 0, 0], ["N", "4c", 0, 0.4022, 0.25], ["N", "8f", 0, 0.2623, 0.6254]], "relaxed_in": "r²SCAN", "starting_structure": "a calculated one from the Alexandria database"}, "values": {"sites": {"Ba": {"Vzz_1e21_V_per_m2": 10.2, "asymmetry": 0.51, "isotope": "137Ba", "quadrupole_coupling_size_MHz": 58.4, "highest_NQR_line_MHz": 30.5}, "La": {"Vzz_1e21_V_per_m2": -2.88, "asymmetry": 0.34, "isotope": "139La", "quadrupole_coupling_size_MHz": 14.3, "highest_NQR_line_MHz": 3.03}, "Ge": {"Vzz_1e21_V_per_m2": -15.0, "asymmetry": 0.34, "isotope": "73Ge", "quadrupole_coupling_size_MHz": 71.0, "highest_NQR_line_MHz": 11.7}, "N1": {"Vzz_1e21_V_per_m2": 4.99, "asymmetry": 0.05, "Vzz_axis": "at 88° to its shortest bond (to La)", "isotope": "14N", "quadrupole_coupling_size_MHz": 2.46, "highest_NQR_line_MHz": 1.88}, "N2": {"Vzz_1e21_V_per_m2": 7.98, "asymmetry": 0.7, "Vzz_axis": "along a", "isotope": "14N", "quadrupole_coupling_size_MHz": 3.94, "highest_NQR_line_MHz": 3.65}, "N3": {"Vzz_1e21_V_per_m2": 3.98, "asymmetry": 0.34, "Vzz_axis": "towards a neighbouring Ge", "isotope": "14N", "quadrupole_coupling_size_MHz": 1.97, "highest_NQR_line_MHz": 1.64}}}, "ground_state": {"method": "r²SCAN", "program": "dft", "energy_above_hull_meV_per_atom": 51, "magnetic_order": "none"}, "notes_on_the_results": {"notes": ["By Löwdin's projections, N1's p orbital along the axis of Vzz holds 1.30 electrons, and the two across it 1.42 each on average; N2's p orbital along the axis of Vzz holds 1.18 electrons, and the two across it 1.50 each on average; N3's p orbital along the axis of Vzz holds 1.29 electrons, and the two across it 1.48 each on average. These counts move charge from anions to cations, so they compare only between sites with like neighbours, and to about 0.03 electron. In our tests such counts followed large changes of a gradient, but not always those of about 10%.", "The remaining notes are on the crystal's structure and ground state.", "At its size, the gap in r²SCAN is typically 20 to 40% too narrow, by our tests, and can be under half the real one."]}, "run_times": {"this_property": ["r²SCAN single point with electric field gradients (16 atoms, 180 k-points): 25 s on 4 vCPUs (AMD EPYC).", "r²SCAN single point (16 atoms, 180 k-points): 35 s on 4 vCPUs (AMD EPYC).", "Together these used 4.0 vCPU-minutes."]}}